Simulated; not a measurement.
{"formula": "ScSbO4", "space_group": "P2_1/c", "property": "phonon spectrum", "method": {"name": "harmonic phonons by finite displacements in r²SCAN", "program": "The DFT code for the forces and phonopy 4.13 for the interpolation, with our own scripts for the force constants and sums", "known_error": "In our tests of r²SCAN on insulators without moments, the highest optical frequency at Γ, without any longitudinal shift, was typically 1.3% from the measured one (91 crystals) and the entropy at 298 K 1.2% (62), with nine in ten within about 6 and 4%, but one soft polar mode was 30% too low."}, "notes": ["The force constants are from frozen waves at 8 distinct wavevectors, on a superlattice that is at least 9 Å across.", "The LO–TO splitting is from Born charges and ε∞ found by perturbation theory with r²SCAN.", "The optical frequencies at Γ are without the shift of the longitudinal modes.", "On a superlattice under 10 Å across the displacements may be off by 5% or more, since it has few of the long waves on which they rest.", "The sums over the modes are given whether or not the crystal survives to each temperature, and leave out anharmonicity and thermal expansion.", "An instability between the calculated wavevectors could be missed, as could a weak one to a uniform strain.", "The Debye temperature is that of a Debye spectrum with the same mean frequency, and can lie far from the usual one, which rests on the sound waves.", "The dispersion's lines are in the reciprocal axes of the conventional cell, and run from Γ up to the wave that doubles the primitive cell. A point with * is interpolated, which is least sure for the lowest branches, and can make a real mode imaginary. At ζ = 0 the longitudinal modes have their shift for that direction. On a superlattice under 10 Å across, a low mode with * can be off by half or more, as one was in our test of HfVGe.", "Wavevectors q are in the reciprocal axes of the conventional cell.", "The values leave out spin–orbit coupling.", "The remaining notes are on the crystal's structure and ground state.", "The gap in r²SCAN is typically 20 to 30% too narrow, by our tests."], "structure": {"cell": {"a": 5.707, "b": 4.729, "c": 5.656, "beta": 111.65}, "sites": [["Sc", "2a", 0, 0, 0], ["Sb", "2d", 0.5, 0, 0.5], ["O", "4e", 0.1703, 0.18, 0.3637], ["O", "4e", 0.3566, 0.7119, 0.6685]], "relaxed_in": "r²SCAN", "starting_structure": "a calculated one from the Open Quantum Materials Database"}, "values": {"has_imaginary_modes": false, "highest_frequency_cm-1": 782, "optical_frequencies_at_gamma_cm-1": [123, 137, 143, 171, 192, 200, 241, 258, 274, 275, 278, 280, 331, 333, 381, 391, 395, 421, 428, 446, 487, 495, 497, 504, 542, 618, 618, 619, 620, 687, 688, 694, 776], "highest_longitudinal_frequency_at_gamma_cm-1": 779, "frequencies_at_zone_boundary_cm-1": {"q = (1/2, 1/2, 1/2)": [91, 91, 131, 131, 146, 146, 192, 192, 234, 234, 252, 252, 274, 274, 294, 294, 377, 377, 402, 402, 448, 448, 469, 469, 502, 502, 516, 516, 619, 619, 649, 649, 691, 691, 763, 763], "q = (1/2, 0, 0)": [96, 115, 123, 154, 159, 201, 216, 226, 228, 243, 269, 271, 274, 285, 286, 297, 327, 331, 342, 383, 402, 417, 461, 504, 522, 527, 555, 555, 571, 612, 620, 682, 730, 733, 743, 763], "q = (0, 0, 1/2)": [113, 113, 134, 134, 186, 186, 217, 217, 240, 240, 271, 271, 278, 278, 296, 296, 327, 327, 369, 369, 418, 418, 480, 480, 506, 506, 568, 568, 614, 614, 674, 674, 681, 681, 762, 762], "q = (0, 1/2, 0)": [113, 113, 130, 130, 162, 162, 218, 218, 253, 253, 258, 258, 273, 273, 281, 281, 363, 363, 384, 384, 432, 432, 474, 474, 503, 503, 529, 529, 575, 575, 629, 629, 719, 719, 779, 779], "q = (1/2, 1/2, 0)": [130, 130, 143, 143, 180, 180, 197, 197, 248, 248, 261, 261, 269, 269, 312, 312, 341, 341, 362, 362, 432, 432, 483, 483, 490, 490, 528, 528, 621, 621, 642, 642, 704, 704, 763, 763], "q = (0, 1/2, 1/2)": [130, 130, 137, 137, 182, 182, 213, 213, 244, 244, 263, 263, 263, 263, 313, 313, 354, 354, 356, 356, 412, 412, 485, 485, 510, 510, 538, 538, 569, 569, 651, 651, 731, 731, 755, 755], "q = (1/2, 0, 1/2)": [131, 131, 152, 152, 169, 169, 208, 208, 235, 235, 258, 258, 287, 287, 304, 304, 354, 354, 378, 378, 437, 437, 470, 470, 503, 503, 551, 551, 602, 602, 633, 633, 711, 711, 778, 778]}, "dispersion_cm-1": {"(ζ, 0, 0)": {"ζ = 0": [0, 0, 0, 123, 137, 144, 171, 192, 200, 248, 258, 274, 278, 280, 280, 331, 334, 391, 395, 404, 428, 446, 462, 487, 497, 504, 542, 561, 618, 618, 620, 678, 688, 694, 773, 776], "ζ = 1/4*": [62, 74, 124, 129, 155, 157, 185, 205, 217, 244, 249, 270, 270, 289, 301, 321, 321, 369, 369, 392, 420, 431, 458, 500, 505, 514, 545, 559, 598, 616, 621, 680, 705, 712, 764, 772], "ζ = 1/2": [96, 115, 123, 154, 159, 201, 216, 226, 228, 243, 269, 271, 274, 285, 286, 297, 327, 331, 342, 383, 402, 417, 461, 504, 522, 527, 555, 555, 571, 612, 620, 682, 730, 733, 743, 763]}, "(0, ζ, 0)": {"ζ = 0": [0, 0, 0, 123, 139, 143, 172, 192, 201, 241, 272, 275, 278, 280, 310, 333, 381, 386, 395, 398, 421, 428, 446, 494, 495, 504, 539, 542, 618, 619, 620, 687, 688, 688, 776, 778], "ζ = 1/4*": [74, 99, 114, 128, 132, 154, 163, 215, 222, 245, 267, 270, 274, 277, 301, 312, 373, 378, 385, 390, 429, 432, 455, 487, 496, 505, 529, 546, 578, 624, 625, 630, 706, 717, 776, 780], "ζ = 1/2": [113, 113, 130, 130, 162, 162, 218, 218, 253, 253, 258, 258, 273, 273, 281, 281, 363, 363, 384, 384, 432, 432, 474, 474, 503, 503, 529, 529, 575, 575, 629, 629, 719, 719, 779, 779]}, "(0, 0, ζ)": {"ζ = 0": [0, 0, 0, 123, 137, 143, 171, 192, 200, 250, 258, 274, 278, 280, 283, 331, 341, 391, 392, 395, 428, 446, 487, 492, 497, 504, 542, 593, 618, 618, 620, 655, 688, 694, 760, 776], "ζ = 1/4*": [64, 77, 126, 136, 144, 163, 189, 195, 220, 248, 253, 262, 274, 288, 313, 320, 328, 357, 374, 389, 428, 434, 482, 484, 500, 507, 551, 585, 610, 617, 648, 662, 690, 690, 758, 772], "ζ = 1/2": [113, 113, 134, 134, 186, 186, 217, 217, 240, 240, 271, 271, 278, 278, 296, 296, 327, 327, 369, 369, 418, 418, 480, 480, 506, 506, 568, 568, 614, 614, 674, 674, 681, 681, 762, 762]}}, "density_of_states": {"bin_width_cm-1": 40, "percent_of_modes": [0, 1, 4, 8, 6, 7, 11, 7, 5, 6, 5, 4, 8, 5, 3, 6, 3, 4, 3, 5]}, "mean_frequency_cm-1": 394, "mean_frequency_by_element_cm-1": {"Sc": 271, "Sb": 241, "O": 463}, "debye_temperature_of_the_mean_frequency_K": 756, "widest_gap_cm-1": 0, "zero_point_energy_meV_per_atom": 73.3, "vibrational_free_energy_meV_per_atom": {"50 K": 73, "100 K": 72, "200 K": 66, "298 K": 52, "600 K": -24, "1000 K": -180}, "vibrational_entropy_J_per_K_mol_atoms": {"50 K": 0.6, "100 K": 3.1, "200 K": 10.0, "298 K": 16.5, "600 K": 31.1, "1000 K": 43.1}, "isochoric_heat_capacity_J_per_K_mol_atoms": {"50 K": 1.7, "100 K": 6.3, "200 K": 13.9, "298 K": 18.3, "600 K": 22.8, "1000 K": 24.1}, "isochoric_specific_heat_at_298_K_J_per_g_K": 0.475, "mean_on_site_force_constant_N_per_m": {"Sc": 233, "Sb": 573, "O": 234}, "rms_displacement_along_one_axis_at_298_K_Å": {"Sc": 0.067, "Sb": 0.05, "O": 0.074}, "rms_displacement_along_one_axis_at_0_K_Å": {"Sc": 0.041, "Sb": 0.028, "O": 0.054}, "rms_displacement_by_axis_at_298_K_Å": {"Sc": {"a": 0.067, "b": 0.072, "c": 0.068}, "Sb": {"a": 0.051, "b": 0.052, "c": 0.05}, "O": {"a": 0.073, "b": 0.078, "c": 0.074}}}, "ground_state": {"method": "r²SCAN", "program": "dft", "energy_above_hull_meV_per_atom": 0, "magnetic_order": "none"}, "notes_on_the_results": {"notes": ["The zone's boundary is listed only where a wave doubles the cell. The softest mode there has 54% of its kinetic energy on Sb, 31% on Sc and 14% on O. Sc moves furthest.", "The spectrum has no gap wider than 6 cm⁻¹."]}, "run_times": {"this_property": ["r²SCAN single point, 25 runs (12 atoms, 128 k-points): 12 to 22 s each on 4 vCPUs (AMD EPYC), summing to 8.1 min.", "r²SCAN single point, 67 runs (24 atoms, 64 k-points): 11 to 21 s each on 16 vCPUs (AMD EPYC), summing to 17 min.", "r²SCAN DFPT permittivity and Born charges with their ground state (12 atoms, 96 k-points, further k-points of its own for the field's response): 12 s on 16 vCPUs (AMD EPYC).", "phonopy, phonon spectrum and thermal properties from given force constants (12 atoms): 10 s on 4 vCPUs (Intel Xeon).", "phonopy, phonon density of states from given force constants (12 atoms): 5 s on 4 vCPUs (Intel Xeon).", "phonopy, phonon dispersion from given force constants (12 atoms): 1 s on 4 vCPUs (Intel Xeon).", "Together these used 5.1 vCPU-hours."]}}